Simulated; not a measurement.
{"formula": "C8H8EuNO9", "space_group": "P-1", "property": "orbital make-up of the electronic states", "method": {"name": "r²SCAN+rVV10, with Löwdin's projections of the states", "program": "our DFT code", "known_error": "In our tests on 61 crystals, our DFT code and VASP agreed within 0.05 eV on a centre and 1 point on a share nine times in ten, but another choice of orbitals often changes a share by 10 to 60% of itself, and typically moves a centre by 0.1 eV, or by 0.3 for an early metal's d and 0.7 for a metal's p."}, "notes": ["Our DFT code projects the states on free atoms' orbitals, made orthogonal by Löwdin's method, and our own script averages over energy, so counts and shares are approximate.", "A shell's centre is the mean energy of the middle 80% of its filled states, over all its element's atoms, and its marks are the means around their 10% and 90% points. Its count includes its share of the bonds, so a formally empty shell has one too.", "Energies are from the valence-band top, and states are counted down to −12 eV. A shell may have gaps between its marks, so its centre is a mean and needn't be a level. Weight in a distant band can pull a mark far out, and the centre too.", "The shares of the highest filled and the lowest empty state are means over any states that are degenerate with them. Those within 0.3 eV can differ, since a flatter band nearby can outweigh that state.", "The rest of the states lies in shells that aren't named, such as most elements' outer s, or in no orbital, as between the atoms. Most metals' empty p shells aren't projected on, so their neighbours' counts and shares take in part of that weight.", "The d shell of Eu is wide enough to take in part of the neighbours' states, so its weight in the filled states can be too high.", "These states are calculated without spin–orbit coupling, which would split Eu 4f.", "The remaining notes are on the crystal's structure and ground state.", "r²SCAN puts Eu's filled 4f levels too high, which narrows the gap of a compound of divalent Eu or closes it, and its volume can be 5% too small. It also binds trivalent Eu too weakly, by about 0.6 eV for each Eu atom beyond its usual error, in our test against measurement.", "Beside the open 4f shell of trivalent Ce, Eu or Yb, the gap in r²SCAN+rVV10 usually opens at the 4f levels, and was 4 to 8 times too narrow in our tests on five oxides.", "r²SCAN+rVV10 can choose the wrong magnetic order, or give one to a crystal that really has none."], "caution": "Some of these results are doubtful; see the notes after them.", "values": {"filled_shells": {"N 2p": {"electrons_per_atom": 2.6, "centre_eV": -7.05, "lower_mark_eV": -11.8, "upper_mark_eV": -2.9}, "H 1s": {"electrons_per_atom": 0.5, "centre_eV": -6.32, "lower_mark_eV": -9.2, "upper_mark_eV": -3.7}, "Eu 5d": {"electrons_per_atom": 1.1, "centre_eV": -4.17, "lower_mark_eV": -7.6, "upper_mark_eV": -1.0}, "Eu 4f": {"electrons_per_atom": 6.2, "centre_eV": -0.99, "lower_mark_eV": -1.7, "upper_mark_eV": -0.3}, "C 2p": {"electrons_per_atom": 2.5, "centre_eV": -5.38, "lower_mark_eV": -10.2, "upper_mark_eV": -1.3}, "O 2p": {"electrons_per_atom": 4.7, "centre_eV": -3.24, "lower_mark_eV": -7.2, "upper_mark_eV": -0.6}}, "shares_within_0.3_eV_of_the_valence_band_top_percent": {"O 2p": 59, "Eu 4f": 18, "C 2p": 15, "N 2p": 2, "Eu 5d": 1, "the rest": 4}, "shares_within_0.3_eV_of_the_conduction_band_bottom_percent": {"Eu 4f": 86, "O 2p": 10, "C 2p": 2, "the rest": 1}, "shares_of_the_highest_filled_state_percent": {"O 2p": 64, "Eu 4f": 18, "C 2p": 12, "N 2p": 2, "Eu 5d": 1, "the rest": 4}, "shares_of_the_lowest_empty_state_percent": {"Eu 4f": 91, "O 2p": 6, "C 2p": 2, "the rest": 1}, "other_spins_edge_below_the_valence_band_top_eV": 0.05, "other_spins_edge_above_the_conduction_band_bottom_eV": 2.88, "top_and_bottom_have_opposite_spins": false}, "structure": {"cell": {"a": 6.883, "b": 8.057, "c": 10.181, "alpha": 77.93, "beta": 73.65, "gamma": 92.36}, "sites": [["N", "2i", 0.1096, 0.2322, 0.0442], ["H", "2i", 0.015, 0.4275, 0.9156], ["H", "2i", 0.2087, 0.0327, 0.1624], ["H", "2i", 0.2424, 0.6878, 0.4368], ["H", "2i", 0.2994, 0.6876, 0.7095], ["H", "2i", 0.3241, 0.0484, 0.7198], ["H", "2i", 0.3521, 0.902, 0.9557], ["H", "2i", 0.4136, 0.6447, 0.5668], ["H", "2i", 0.4269, 0.6947, 0.3053], ["Eu", "2i", 0.2293, 0.3599, 0.3179], ["C", "2i", 0.0899, 0.312, 0.9187], ["C", "2i", 0.0961, 0.9577, 0.4704], ["C", "2i", 0.1393, 0.337, 0.6633], ["C", "2i", 0.1651, 0.2468, 0.8011], ["C", "2i", 0.2006, 0.086, 0.0576], ["C", "2i", 0.2629, 0.0988, 0.8121], ["C", "2i", 0.279, 0.0184, 0.9426], ["C", "2i", 0.4657, 0.5902, 0.0015], ["O", "2i", 0.0406, 0.298, 0.1543], ["O", "2i", 0.0352, 0.4611, 0.6607], ["O", "2i", 0.0965, 0.8045, 0.5312], ["O", "2i", 0.2259, 0.2789, 0.5591], ["O", "2i", 0.234, 0.0446, 0.3682], ["O", "2i", 0.3612, 0.6122, 0.1179], ["O", "2i", 0.347, 0.6191, 0.3925], ["O", "2i", 0.4243, 0.6498, 0.6591], ["O", "2i", 0.4782, 0.3004, 0.1128]], "relaxed_in": "r²SCAN+rVV10", "starting_structure": "a measured one from the Crystallography Open Database"}, "ground_state": {"method": "r²SCAN+rVV10", "program": "our DFT code", "energy_above_hull_meV_per_atom": 198, "magnetic_order": "ferromagnetic", "kind_of_order_is_decided_in_this_method": false}, "notes_on_the_results": {"notes": ["What a shell has below the lowest energy that is counted, as in the 2s bands of N, O and F, is left out, so its count can be short. That limit may run through a band here, so the marks and centres of N 2p and C 2p may depend on it.", "The remaining notes are on the crystal's structure and ground state.", "The crystal's relaxation moved far from the starting structure.", "Its Eu has a moment of about 6 μB, which marks it as trivalent, or nearly so. The real trivalent ion has no moment in its ground state, since its orbital moment, which is left out here, cancels its spin. r²SCAN+rVV10 also puts its one empty majority-spin 4f level at or just above the Fermi level, which closes any real gap or makes it far too narrow.", "The magnetic order is undecided, since the lowest states are too close to rank with confidence.", "The gap depends on the order: in r²SCAN+rVV10 and on the same k-points, another state, with opposed spins and no net moment, has a gap that is 0.07 eV wider."]}, "run_times": {"this_property": ["Our DFT code, r²SCAN+rVV10 single point with density of states (54 atoms, 60 k-points, 378-point k-mesh for the density of states, spin-polarised): 7.3 min on 16 vCPUs (AMD EPYC)."]}}